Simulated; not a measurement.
{"material": "amorphous TaYO₄ on Si", "family": "amorphous insulators on silicon, germanium and other cubic channels", "design": {"channel": "Si", "host": "Y", "guest": "Ta", "share": 0.5, "nitrogen": 0}, "what": "one cell of amorphous TaYO₄", "formula": "Ta16Y16O64", "method": "Quenched from the melt with the learned potential PET-MAD, which also gave the vibrations, and relaxed with its cell in r²SCAN (our DFT code). The gap with vibrations is from one snapshot, so its difference from the gap at rest is noisy. A gap is at Γ. It passes over one filled level for every 20 anions, and up to as many empty ones that are spread over fewer than ten atoms. The optical permittivity is from r²SCAN in VASP.", "check_against_measurements": {"summary": "This method failed its check, against internal photoemission from one group on 12 channels and photoemission from seven groups on silicon. Between channels, a change in the insulator's conduction edge over the channel's valence edge was 0.68 eV off (root mean square), where 0.5 was allowed and predicting no change gives 0.70. A change of insulator was 0.69 eV off for electrons, against 0.64, and 0.87 for holes, against 0.92. Without silica, both were about twice as far off as predicting no change. Against internal photoemission, the conduction edges of insulators other than silica lay 0.5 eV too low on silicon, on average, and 0.5 eV too high on germanium. Barriers for holes were 0.7 eV too high on average, and Al₂O₃'s and HfO₂'s on silicon 0.9 to 2.3 eV too high. Nine of the alloy channels weren't compared, SiGe among them. The channel's gap, which the barrier for electrons subtracts, is unchecked, as are the density, the permittivity and the bonds.", "properties": {}}, "caveats": ["By our own rule, a cell is partly crystallised if its cations' strongest Bragg peak is over half a perfect crystal's. Glassy ones have 0.15 to 0.4 of it, and some lie between.", "The hybrid's gaps of these glasses can miss those of real films by about 2 eV either way. Silica's is 9.9 eV against a measured 8.9 (Afanas'ev and Stesmans, 2000)."], "quench_ps": 13.8, "partly_crystallised": false, "density_g_cm3": 6.509, "optical_permittivity_zz": 3.831, "gap_ev": {"r2scan": 4.543, "hse06": 5.634, "dielectric_dependent_pbe0": 6.503, "dielectric_dependent_pbe0_with_vibrations": 6.174}, "cations": {"Ta": {"anions_around": 5.562, "median_bond_angstrom": 1.957}, "Y": {"anions_around": 7.25, "median_bond_angstrom": 2.336}}, "largest_force_left_ev_angstrom": 0.061, "structure_from_learned_potential": {"lattice_angstrom": [[11.19, 0.0, 0.0], [0.0, 11.19, 0.0], [0.0, 0.0, 11.19]], "sites_fractional": [["Ta", 0.2244, 0.2373, 0.8417], ["O", 0.2078, 0.8435, 0.9028], ["Ta", 0.7431, 0.5046, 0.8213], ["O", 0.443, 0.5729, 0.5033], ["O", 0.4852, 0.9282, 0.4267], ["O", 0.6519, 0.6132, 0.6605], ["Ta", 0.9749, 0.5395, 0.4421], ["Ta", 0.1297, 0.9947, 0.3092], ["Y", 0.0227, 0.456, 0.7687], ["Ta", 0.6127, 0.2312, 0.4206], ["Y", 0.405, 0.7421, 0.405], ["Y", 0.8543, 0.0102, 0.4252], ["Y", 0.0797, 0.9841, 0.9611], ["O", 0.876, 0.6001, 0.7545], ["O", 0.9664, 0.8873, 0.8179], ["O", 0.1672, 0.1614, 0.0176], ["O", 0.3169, 0.5028, 0.2369], ["O", 0.27, 0.3644, 0.4453], ["Ta", 0.5189, 0.668, 0.7626], ["O", 0.0182, 0.632, 0.3089], ["O", 0.546, 0.0052, 0.8041], ["O", 0.9698, 0.3961, 0.36], ["O", 0.0688, 0.4553, 0.5666], ["O", 0.3996, 0.5621, 0.7532], ["O", 0.0008, 0.6979, 0.5556], ["O", 0.3808, 0.2285, 0.9035], ["Ta", 0.3543, 0.3605, 0.2989], ["O", 0.4698, 0.7759, 0.8987], ["O", 0.7736, 0.9128, 0.6689], ["Y", 0.792, 0.1338, 0.123], ["O", 0.1333, 0.3669, 0.9304], ["O", 0.9447, 0.2617, 0.1081], ["O", 0.925, 0.171, 0.5433], ["O", 0.4501, 0.2738, 0.17], ["O", 0.2505, 0.8869, 0.4165], ["Ta", 0.1358, 0.7963, 0.5245], ["O", 0.1948, 0.1031, 0.4645], ["O", 0.7388, 0.471, 0.2231], ["O", 0.3992, 0.9804, 0.9909], ["O", 0.7139, 0.8522, 0.9078], ["Y", 0.0876, 0.2676, 0.4465], ["O", 0.7679, 0.1274, 0.7805], ["O", 0.3407, 0.7386, 0.2249], ["O", 0.8885, 0.0397, 0.9741], ["Ta", 0.1685, 0.6836, 0.913], ["O", 0.1549, 0.5977, 0.7699], ["O", 0.294, 0.047, 0.2677], ["Ta", 0.3565, 0.043, 0.4505], ["O", 0.2044, 0.8478, 0.6598], ["O", 0.2346, 0.334, 0.7088], ["Y", 0.3444, 0.1299, 0.1006], ["O", 0.6604, 0.3463, 0.523], ["O", 0.008, 0.1114, 0.314], ["O", 0.7667, 0.9783, 0.2506], ["O", 0.5317, 0.4965, 0.0873], ["O", 0.846, 0.4749, 0.9493], ["O", 0.5285, 0.3944, 0.3353], ["Ta", 0.5589, 0.9233, 0.9708], ["O", 0.2229, 0.6612, 0.4757], ["O", 0.1028, 0.931, 0.1593], ["O", 0.0154, 0.2363, 0.7755], ["O", 0.6436, 0.3703, 0.8013], ["Y", 0.8895, 0.5549, 0.1309], ["O", 0.6962, 0.2303, 0.2772], ["Y", 0.8192, 0.7235, 0.6158], ["Y", 0.1787, 0.6403, 0.1942], ["Y", 0.6218, 0.5313, 0.4538], ["O", 0.68, 0.0974, 0.4968], ["Ta", 0.6127, 0.3792, 0.164], ["O", 0.3966, 0.044, 0.6129], ["O", 0.846, 0.3853, 0.6945], ["Ta", 0.6988, 0.8143, 0.2684], ["O", 0.0446, 0.6775, 0.0219], ["Ta", 0.0953, 0.3152, 0.0945], ["Ta", 0.8762, 0.2248, 0.6932], ["O", 0.8068, 0.7254, 0.1911], ["O", 0.0744, 0.4738, 0.1376], ["Y", 0.3423, 0.9355, 0.78], ["O", 0.7499, 0.8343, 0.4364], ["O", 0.4783, 0.7999, 0.6603], ["O", 0.4439, 0.1885, 0.4098], ["O", 0.2836, 0.6223, 0.0126], ["O", 0.2113, 0.2777, 0.2227], ["O", 0.6768, 0.2854, 0.0406], ["Y", 0.4631, 0.6732, 0.092], ["O", 0.0277, 0.9034, 0.4265], ["O", 0.8162, 0.5747, 0.4757], ["O", 0.5831, 0.8399, 0.1238], ["Y", 0.2829, 0.5044, 0.5983], ["Y", 0.584, 0.2089, 0.8781], ["Ta", 0.8204, 0.9561, 0.8363], ["O", 0.6305, 0.6104, 0.8894], ["O", 0.6324, 0.0662, 0.0199], ["O", 0.5834, 0.693, 0.3198], ["O", 0.2008, 0.0744, 0.8056], ["Y", 0.587, 0.9554, 0.6054]]}, "structure_after_r2scan": {"lattice_angstrom": [[11.341, 0.183, -0.093], [0.183, 11.207, -0.165], [-0.093, -0.165, 10.728]], "sites_fractional": [["Ta", 0.2167, 0.215, 0.832], ["O", 0.2692, 0.8633, 0.9301], ["Ta", 0.7364, 0.4886, 0.8457], ["O", 0.4711, 0.5753, 0.5562], ["O", 0.4695, 0.9329, 0.4127], ["O", 0.6504, 0.7164, 0.627], ["Ta", 0.9828, 0.5569, 0.456], ["Ta", 0.1122, 0.9868, 0.3186], ["Y", 0.0082, 0.4637, 0.7841], ["Ta", 0.6004, 0.2268, 0.4239], ["Y", 0.3961, 0.7464, 0.413], ["Y", 0.8433, 0.0024, 0.4389], ["Y", 0.0875, 0.9355, 0.9647], ["O", 0.8599, 0.6045, 0.8199], ["O", 0.963, 0.8811, 0.8078], ["O", 0.1721, 0.1543, 0.0161], ["O", 0.3308, 0.5232, 0.2482], ["O", 0.2659, 0.3803, 0.4517], ["Ta", 0.5046, 0.6731, 0.7068], ["O", 0.0321, 0.6327, 0.3149], ["O", 0.5594, 0.9981, 0.7809], ["O", 0.9713, 0.4073, 0.3718], ["O", 0.0701, 0.47, 0.5825], ["O", 0.3602, 0.6144, 0.7683], ["O", 0.0046, 0.7067, 0.578], ["O", 0.3748, 0.1993, 0.883], ["Ta", 0.3491, 0.3742, 0.3045], ["O", 0.4918, 0.7901, 0.8666], ["O", 0.7996, 0.9388, 0.6471], ["Y", 0.8199, 0.1205, 0.1295], ["O", 0.1126, 0.343, 0.9138], ["O", 0.9456, 0.2815, 0.1298], ["O", 0.8762, 0.1891, 0.5118], ["O", 0.4497, 0.2828, 0.1627], ["O", 0.2441, 0.8925, 0.447], ["Ta", 0.1399, 0.7976, 0.5529], ["O", 0.1756, 0.1157, 0.4547], ["O", 0.7204, 0.4466, 0.2648], ["O", 0.4779, 0.0159, 0.0067], ["O", 0.7379, 0.8398, 0.8595], ["Y", 0.0699, 0.2752, 0.5113], ["O", 0.7768, 0.1411, 0.7696], ["O", 0.3304, 0.7529, 0.2287], ["O", 0.9268, 0.0515, 0.9692], ["Ta", 0.2288, 0.6984, 0.8783], ["O", 0.1466, 0.5843, 0.7742], ["O", 0.2703, 0.0362, 0.2599], ["Ta", 0.3454, 0.0502, 0.4457], ["O", 0.2021, 0.8196, 0.7097], ["O", 0.2182, 0.3118, 0.692], ["Y", 0.3471, 0.1267, 0.1067], ["O", 0.6775, 0.3369, 0.5328], ["O", 0.9772, 0.0803, 0.287], ["O", 0.7716, 0.9537, 0.2335], ["O", 0.551, 0.4897, 0.0758], ["O", 0.807, 0.4578, 0.9976], ["O", 0.5225, 0.3913, 0.3524], ["Ta", 0.5927, 0.8995, 0.9495], ["O", 0.2294, 0.663, 0.4992], ["O", 0.1002, 0.8819, 0.1803], ["O", 0.9749, 0.2733, 0.7035], ["O", 0.6673, 0.3368, 0.7925], ["Y", 0.8872, 0.4984, 0.1827], ["O", 0.6825, 0.2043, 0.2807], ["Y", 0.8381, 0.741, 0.6809], ["Y", 0.1657, 0.6721, 0.167], ["Y", 0.6444, 0.5368, 0.4442], ["O", 0.653, 0.0924, 0.5062], ["Ta", 0.6047, 0.3633, 0.1647], ["O", 0.3788, 0.0654, 0.6122], ["O", 0.8256, 0.4353, 0.6922], ["Ta", 0.7034, 0.8004, 0.2605], ["O", 0.0933, 0.7288, 0.9767], ["Ta", 0.0968, 0.3143, 0.0905], ["Ta", 0.811, 0.265, 0.6577], ["O", 0.8093, 0.6868, 0.2113], ["O", 0.0778, 0.4802, 0.1147], ["Y", 0.3592, 0.9518, 0.7772], ["O", 0.7274, 0.8416, 0.432], ["O", 0.4368, 0.8157, 0.6309], ["O", 0.4322, 0.1893, 0.3958], ["O", 0.3, 0.6188, 0.0106], ["O", 0.2244, 0.2904, 0.2109], ["O", 0.6748, 0.2567, 0.0484], ["Y", 0.4619, 0.6629, 0.1151], ["O", 0.0255, 0.9091, 0.4534], ["O", 0.8246, 0.5898, 0.4874], ["O", 0.6001, 0.8118, 0.1037], ["Y", 0.2681, 0.4997, 0.6241], ["Y", 0.5896, 0.1787, 0.8766], ["Ta", 0.829, 0.9817, 0.8323], ["O", 0.6007, 0.5854, 0.8307], ["O", 0.7068, 0.033, 0.9722], ["O", 0.5711, 0.6865, 0.314], ["O", 0.1814, 0.0616, 0.7854], ["Y", 0.5999, 0.9209, 0.5854]]}, "run_times": ["r²SCAN and HSE06 on the channel's crystal in our DFT code (8 atoms): 26 s on 16 vCPUs (Intel Xeon).", "melt, quench and vibrations of the glass with PET-MAD, 6 runs (96 atoms): 1,339 to 1,531 s each on 4 vCPUs (AMD EPYC).", "r²SCAN relaxation of the glass in our DFT code, 6 runs (96 atoms): 94 to 526 s each on 16 vCPUs (AMD EPYC, Intel Xeon).", "levels of the glass in our DFT code, once with HSE06 and twice with dielectric-dependent PBE0, 6 runs (96 atoms): 187 to 313 s each on 16 vCPUs (AMD EPYC, Intel Xeon).", "melt and quench of the insulator on the channel with PET-MAD, 10 runs (212 atoms): 615 to 3,014 s each on 16 vCPUs (AMD EPYC, Intel Xeon).", "r²SCAN relaxation of the stack in our DFT code, 10 runs (212 atoms): 126 to 382 s each on 16 vCPUs (AMD EPYC, Intel Xeon)."]}